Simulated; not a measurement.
{"formula": "Ag3SnP7", "space_group": "P2_1/m", "property": "electronic permittivity and Born charges", "method": {"name": "HSE06 perturbation theory, with the ions held, on the structure from r²SCAN", "program": "dft", "known_error": "In our tests of HSE06 on 19 crystals without moments, the electronic permittivity was typically 2% from the measured one, and at worst 35% too low."}, "notes": ["The structure's stability wasn't tested in HSE06.", "The values leave out spin–orbit coupling."], "caution": "Some of these results are doubtful; see the notes after them.", "values": {"electronic_permittivity": null, "refractive_index": null, "principal_refractive_indices": null, "birefringence": null, "reflectance_below_the_gap": null, "electronic_polarisability_Å3_per_formula_unit": null, "electronic_permittivity_tensor": null, "born_charges_e": null}, "structure": {"cell": {"a": 6.387, "b": 11.139, "c": 6.539, "beta": 108.28}, "sites": [["Ag", "2e", 0.0745, 0.25, 0.3252], ["Ag", "4f", 0.3084, 0.6033, 0.684], ["Sn", "2e", 0.6922, 0.25, 0.9569], ["P", "2e", 0.2695, 0.25, 0.7257], ["P", "4f", 0.1664, 0.081, 0.8412], ["P", "4f", 0.1958, 0.5901, 0.2833], ["P", "4f", 0.2788, 0.0888, 0.195]], "relaxed_in": "r²SCAN", "starting_structure": "a measured one from the Crystallography Open Database"}, "ground_state": {"method": "r²SCAN", "program": "dft", "energy_above_hull_meV_per_atom": 0, "magnetic_order": "none"}, "notes_on_the_results": {"notes": ["Those differ slightly, which adds to the error of any difference between the runs, and can by itself fail a check.", "The numbers that follow are only as calculated, and are too unsure to count as results. The response to a field didn't converge with the k-points of our usual mesh, and no finer one was run.", "Electronic permittivity ε∞, with the ions held: 12.21 along b, and from 10.48 to 11.43 in the plane of a and c, with a mean of 11.37. Well below the gap and above the vibrations, the mean gives a refractive index of 3.373, and the birefringence is 0.257.", "Born charges in e, as means over directions, with their range over an element's sites: Ag +0.45 to +0.55, Sn +2.14, P −0.95 to −0.21.", "Where the gap without exact exchange is narrow or closed, as it is here, HSE06's electronic permittivity can be far off.", "The remaining notes are on the crystal's structure and ground state.", "At its size, the gap in r²SCAN is typically 20 to 40% too narrow, by our tests, and can be under half the real one."]}, "run_times": {"this_property": ["HSE06 single point (22 atoms, 18 k-points): 16 s on 16 vCPUs (AMD EPYC).", "HSE06 DFPT permittivity and Born charges with their ground state (22 atoms, 18 k-points): 20 min on 32 vCPUs (Intel Xeon).", "r²SCAN DFPT permittivity and Born charges with their ground state (22 atoms, 18 k-points): 1.9 min on 16 vCPUs (AMD EPYC).", "r²SCAN DFPT permittivity and Born charges with their ground state (22 atoms, 48 k-points, 144-point k-mesh for the density and further k-points of its own for the field's response): 5.4 min on 16 vCPUs (AMD EPYC).", "Together these used 13 vCPU-hours."]}}